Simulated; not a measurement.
{"formula": "SrBiO3", "space_group": "C2/m", "property": "band gap", "method": {"name": "HSE06, without phonons or spin–orbit coupling, but for the values that name the coupling", "program": "dft", "known_error": "In our tests on 150 semiconductors to which it gave 1 to 4 eV, HSE06 missed the measured gap by 0.3 eV on average, and was up to about 1 eV too narrow in ionic ones."}, "notes": ["HSE06's band edges were sought on its k-mesh, at points where the ground state's bands lie at or near their edges, and where its own levels pointed to a narrower gap. So a place that symmetry doesn't fix is usually taken from those bands, and is only rough.", "The change that spin–orbit coupling makes to the gap is from HSE06 made self-consistent with it.", "In our tests on 16 gaps under 4 eV, HSE06 with the coupling was 0.2 eV narrower than measured on average, and it can be 1 eV narrower in an ionic crystal.", "Coordinates of k are in the reciprocal axes of the conventional cell."], "structure": {"cell": {"a": 10.366, "b": 6.044, "c": 6.062, "beta": 124.71}, "sites": [["Sr", "4i", 0.2475, 0, 0.7265], ["Bi", "2a", 0, 0, 0], ["Bi", "2d", 0, 0.5, 0.5], ["O", "4i", 0.264, 0, 0.1539], ["O", "8j", 0.0637, 0.2569, 0.3272]], "relaxed_in": "r²SCAN", "starting_structure": "a calculated one from the Alexandria database"}, "values": {"band_gap_eV": 1.06, "gap_type": "indirect", "valence_top_at": "near k = (0.01, 0.47, 0.48)", "conduction_bottom_at": "zone-boundary point k = (0, 0, 0.5)", "least_direct_gap_eV": 1.92, "least_direct_gap_at": "near k = (0.03, 0.1, 0.49)", "band_gap_with_spin_orbit_eV": 0.97, "least_direct_gap_with_spin_orbit_eV": 1.85}, "ground_state": {"method": "r²SCAN", "program": "dft", "energy_above_hull_meV_per_atom": 19, "band_gap_eV": 0.61, "band_gap_with_spin_orbit_eV": 0.55, "magnetic_order": "none"}, "notes_on_the_results": {"notes": ["The remaining notes are on the crystal's structure and ground state.", "The crystal lies 19 meV per atom above another structure of this formula, a measured one (COD 1008815) in space group P2_1/c."]}, "run_times": {"this_property": ["HSE06 single point with band energies, 2 runs (10 atoms): 10 s (3×3×3 k-mesh, bands at 3 k-points) and 24 s (105 k-points, bands at 6 k-points) on 16 vCPUs.", "HSE06+SOC single point with band energies (10 atoms, 3×3×3 k-mesh, bands at 3 k-points): 63 s on 16 vCPUs (AMD EPYC).", "Together these used 26 vCPU-minutes."]}}